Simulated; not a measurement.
{"formula": "ZnGa2Te4", "space_group": "I-42m", "property": "refractive index and optical absorption", "method": {"name": "r²SCAN with spin–orbit coupling, by independent particles, with the shift that would give HSE06's gap without the coupling, and without excitons, local fields or phonons", "program": "dft", "known_error": "In our tests it missed 15 measured gaps of compounds of Tl, Pb or Bi by 0.4 eV on average, mostly too low, and eight refractive indices were 4% too high."}, "notes": ["Each transition is smeared by 0.1 eV, which limits how well an onset is placed.", "The onsets share the error of HSE06's gap. In our tests on 150 semiconductors to which it gave 1 to 4 eV, HSE06 missed the measured gap by 0.3 eV on average, and was up to about 1 eV too narrow in ionic ones.", "The remaining notes are on the crystal's structure and ground state.", "Without spin–orbit coupling, a narrow gap in r²SCAN+rVV10 of a compound of Sb, Te, Hg or Tl can be too wide as well as too narrow.", "With spin–orbit coupling a gap in r²SCAN+rVV10 is usually too narrow, so it needn't be nearer the real one than the gap without."], "caution": "Some of these results are doubtful; see the notes after them.", "values": {"refractive_index_at_long_wavelengths": 3.02, "electronic_permittivity": 9.13, "refractive_index_at_589_nm": 3.51, "refractive_index_at_589_nm_by_polarisation": {"across c": 3.49, "along c": 3.54}, "birefringence_at_long_wavelengths": 0.033, "birefringence_at_589_nm": 0.056, "abbe_number": null, "onset_of_direct_absorption_at_1_per_μm_eV": 1.28, "onset_above_band_gap_eV": 0.26, "onset_of_direct_absorption_at_10_per_μm_eV": 2.26, "direct_absorption_at_589_nm_per_μm": 6.0, "efficiency_of_an_ideal_solar_cell_0.5_μm_thick_by_direct_absorption_percent": 25.0}, "structure": {"cell": {"a": 5.905, "c": 12.02}, "sites": [["Zn", "2a", 0, 0, 0], ["Ga", "4d", 0, 0.5, 0.25], ["Te", "8i", 0.232, 0.232, 0.3836]], "relaxed_in": "r²SCAN+rVV10", "starting_structure": "a calculated one from the Alexandria database"}, "ground_state": {"method": "r²SCAN+rVV10", "program": "dft", "energy_above_hull_meV_per_atom": 7, "magnetic_order": "none"}, "notes_on_the_results": {"notes": ["Every transition is moved up by 0.37 eV, which without the coupling would make the least direct gap 1.35 eV, as in HSE06. The coupling narrows r²SCAN's least direct gap by 0.26 eV, to 0.72 eV, which the shift makes 1.09 eV. It narrows r²SCAN's band gap by 0.26 eV, and the same change turns the 1.28 eV in HSE06 into 1.02 eV.", "Some polarisation reaches 1 per μm at 1.21 eV, and at 1.33 eV all of them do, a spread of 0.11 eV. By axis, it is first reached at 1.21 eV across c and 1.33 eV along c.", "Up to 8 eV, the mean ε₂, smoothed by 0.1 eV, has a peak of 15 at 4.5 eV.", "Light of 589 nm lies above the direct gap, so the index there is the real part of a complex one, which we haven't tested and which can change fast with the wavelength. The mean index rises by 0.0767 from 656 to 486 nm, for an Abbe number of 32.8, which doesn't count, since the crystal absorbs at or near those wavelengths.", "Sunlight (AM1.5G) offers 47.0 mA/cm² above the band gap of 1.02 eV, of which a film 500 nm thick on a mirror, with no reflection at its front, absorbs 37.5 by direct transitions. With only the radiative loss of a perfect absorber with that gap, a film's efficiency would be 25.0%.", "Without the coupling, by the same functional and shift, absorption would reach 1 per μm at 1.49 eV, which is 0.21 eV above its band gap of 1.28 eV; the spread between polarisations would be 0.20 eV; at 589 nm the absorption would be 5.1 per μm and the index 3.46; a film's efficiency would be 26.9%.", "The remaining notes are on the crystal's structure and ground state.", "The crystal lies 7 meV per atom above another structure of this formula, one from the Materials Project in space group I-4."]}, "run_times": {"this_property": ["r²SCAN single point, 2 runs (7 atoms): 6 s (75 k-points) and 9 s (200 k-points) on 4 vCPUs (AMD EPYC).", "r²SCAN single point with band energies, 2 runs (7 atoms, 147 k-points): 9 s (bands at 10 k-points) and 16 s (bands at 70 k-points) on 4 vCPUs (AMD EPYC).", "HSE06 single point with band energies (7 atoms, 75 k-points, bands at 3 k-points): 21 s on 16 vCPUs (AMD EPYC).", "r²SCAN+SOC single point with band energies (7 atoms, 75 k-points, with a search for the band edges over many further k-points): 8 s on 16 vCPUs (AMD EPYC).", "r²SCAN+SOC single point with independent-particle optics (7 atoms, 147 k-points, 9,408-point k-mesh for the optics, 178 bands): 10 min on 16 vCPUs (AMD EPYC).", "r²SCAN single point with independent-particle optics (7 atoms, 147 k-points, 9,408-point k-mesh for the optics, 89 bands): 99 s on 16 vCPUs (AMD EPYC).", "r²SCAN single point with independent-particle optics (7 atoms, 147 k-points, 89 bands, k·p interpolation between the k-points): 39 s on 4 vCPUs (AMD EPYC).", "Together these used 3.4 vCPU-hours."]}}